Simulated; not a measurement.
{"formula": "BaMgAgGa2", "space_group": "Imm2", "property": "optical response and colour of a metal", "method": {"name": "r²SCAN", "program": "dft", "known_error": "In our tests on 21 metals, its reflectance near 633 nm missed the measured one by 4 percentage points in the median, but by 19 to 28 in copper, TiN and AuAl₂, and in an earlier test by 38 in VN."}, "notes": ["The spectrum is that of independent particles, without local fields or spin–orbit coupling. The free electrons' damping isn't calculated, but taken as 0.1 eV. The transitions between bands are smeared by 0.1 eV, and their lifetimes, which would smooth peaks and dips, are left out.", "A reflectance is a flat surface's at normal incidence, and the colour is that of its mirror reflection in daylight. They and ε are means over polarisations. The film is free-standing and has that mean ε, and the sunlight is AM1.5G. The sphere is far smaller than the wavelength, and a value for a range is a mean over photon energy. The dip is the lowest clear local minimum from 390 to 750 nm, and its place is only rough.", "r²SCAN puts the filled d bands of Ag too high, so any transitions from them begin too low, in a true metal by some tenths of an eV.", "The lowest plasmon is taken as the first energy at which ε₁ rises through zero with an ε₂ under 2, or under 5 if that zero is sharp. The strongest peak of energy loss can lie far higher. Over 8 eV ε₁ often grazes zero, so the plasmon can be many eV wide, and another zero could have counted. Its energy hasn't been tested against measurement."], "values": {"unscreened_plasma_energy_of_free_electrons_eV": 4.26, "least_unscreened_plasma_energy_over_polarisations_eV": 4.14, "polarisation_of_plasmon_and_onset": "none, as they are those of the mean ε", "lowest_plasmon_eV": 10.97, "interband_onset_eV": null, "reflectance_percent": {"450 nm": 55, "550 nm": 62, "633 nm": 55, "650 nm": 52}, "permittivity_at_633_nm": {"ε1": 6.6, "ε2": 27}, "dip_in_reflectance": {"wavelength_nm": 700, "reflectance_percent": 49}, "interband_ε2": {"0.5 eV": 33, "0.75 eV": 28, "1 eV": 29, "1.25 eV": 26, "1.5 eV": 20, "2 eV": 28, "3 eV": 12, "5 eV": 4.7}, "colour_CIELAB": {"L*": 82, "a*": -5, "b*": 4, "C*": 7}, "sunlight_absorbed_by_an_opaque_piece_percent": 41, "daylight_through_a_10_nm_film_percent": 19, "width_of_hyperbolic_range_eV": 0.0, "absorption_of_a_small_sphere_in_water_um2_per_um3": {"400 to 700 nm": 16, "700 to 1350 nm": 6.2}, "mean_interband_ε2_from_800_to_2500_nm": 27}, "structure": {"cell": {"a": 4.444, "b": 4.63, "c": 11.729}, "sites": [["Ba", "2a", 0, 0, 0], ["Mg", "2b", 0, 0.5, 0.2559], ["Ag", "2a", 0, 0, 0.617], ["Ga", "2a", 0, 0, 0.3818], ["Ga", "2b", 0, 0.5, 0.7532]], "relaxed_in": "r²SCAN", "starting_structure": "a calculated one from the Alexandria database"}, "ground_state": {"method": "r²SCAN", "program": "dft", "energy_above_hull_meV_per_atom": 66, "magnetic_order": "none"}, "notes_on_the_results": {"notes": ["The free electrons' plasma energy is 4.26 eV (4.1 along a, 4.2 along b and 4.4 along c). The mean ε₁ first rises through zero at 1.65 eV, but with an ε₂ of 17 that is too damped to count as a plasmon. The lowest zero that is sharp, or has little loss, is the plasmon at 10.97 eV.", "Up to 8 eV, the mean ε₂ of the transitions between bands has local peaks of 32 at 0.5 eV and 29 at 2.0 eV. It is already over 1 at 0.3 eV, the lowest energy that is looked at, so no onset is given. A clear window, in which it stays under 1 just above the plasmon, is looked for only where the plasmon lies under 5 eV.", "At 633 nm, by axis, ε is 14 + 41i along a, 6.6 + 23i along b and −0.27 + 16i along c. Depending on the polarisation, it reflects 61% along a, 52% along b and 50% along c, a contrast of 11 points.", "Between 0.5 and 5 eV, a small sphere of it in water absorbs with its most prominent peak at 1.68 eV, where its cross-section for each volume is 10 μm² per μm³ and ε is −4.0 + 15i for the polarisation that absorbs most. By 5 eV that cross-section has risen further, to 111. The sphere's plasmon needs ε₁ near −3.5 and a small ε₂.", "From 0.91 eV to 1.47 eV, ε₁ is negative for one polarisation and positive for another, and that is the widest of several such stretches. But to count as hyperbolic it has to be larger in size than ε₂ in both, and no such range is 0.05 eV wide. Within that stretch it comes nearest at 1.16 eV, where ε is 7.4 + 27i along a, 4.6 + 25i along b and −16 + 31i along c."]}, "run_times": {"this_property": ["r²SCAN single point with independent-particle optics (5 atoms, 480 k-points, 240-point k-mesh for the optics, 74 bands, k·p interpolation between the k-points): 52 s on 4 vCPUs (AMD EPYC)."]}}